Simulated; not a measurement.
{"formula": "Mg2PN3", "space_group": "Cmc2_1", "property": "Seebeck coefficient against doping and temperature", "of": {"carriers": "electrons"}, "method": {"name": "Boltzmann equation at a constant relaxation time, on HSE06's bands with spin–orbit coupling, as our own script fitted them to its levels and r²SCAN's", "program": "The DFT code and BoltzTraP2 26.3.1", "known_error": "In our only tests with gaps over 1 eV in r²SCAN, on three oxides and TiCoSb, whose gaps reach 2.2 eV, it fell short of all 14 measured coefficients, typically by a third."}, "notes": ["BoltzTraP2 interpolated the bands from 296 k-points that symmetry leaves distinct, and misses further points near the edges by about 1 meV.", "Each mass is that of one parabolic band with as many electrons and the same conductivity or Seebeck coefficient.", "The values without an axis are for grains of all orientations side by side.", "While one sign of carrier conducts, the coefficient depends on how the relaxation time changes with energy, and not on its length. The second set of values has scattering in proportion to the density of states, which in doped crystals missed measurements by more, nearly always falling short, and sometimes had the wrong sign.", "Doping only moves the Fermi level in the static crystal's bands, which is crude at 10²¹ per cm³. Phonon drag and polarons are left out, and whether the crystal can be so doped or so heated isn't calculated.", "The remaining notes are on the crystal's structure and ground state.", "The gap in r²SCAN is typically 20 to 30% too narrow, by our tests."], "values": {"net_doping_per_cm3": [1e+18, 1e+19, 1e+20, 1e+21], "seebeck_coefficient_microvolt_per_K": {"300 K": [-376, -188, -65, -48], "600 K": [-486, -294, -152, -91], "900 K": [-588, -394, -231, -125]}, "seebeck_coefficient_with_scattering_by_density_of_states_microvolt_per_K": {"300 K": [-325, -145, -19, -4], "600 K": [-412, -219, -51, -10], "900 K": [-471, -275, -96, -17]}, "seebeck_coefficient_by_axis_microvolt_per_K": {"a": {"300 K": [-375, -188, -66, -54], "600 K": [-488, -296, -159, -101], "900 K": [-597, -403, -242, -134]}, "b": {"300 K": [-377, -189, -67, -49], "600 K": [-488, -296, -156, -93], "900 K": [-592, -398, -235, -127]}, "c": {"300 K": [-374, -187, -62, -37], "600 K": [-479, -287, -140, -71], "900 K": [-569, -375, -209, -103]}}, "conductivity_over_relaxation_time_1e18_per_ohm_m_s": {"300 K": [0.069, 0.68, 6.3, 48], "600 K": [0.065, 0.65, 6.0, 46], "900 K": [0.059, 0.58, 5.5, 43]}, "conductivity_over_relaxation_time_by_axis_1e18_per_ohm_m_s": {"a": {"300 K": [0.07, 0.69, 6.4, 53], "600 K": [0.066, 0.66, 6.1, 52], "900 K": [0.061, 0.61, 5.8, 50]}, "b": {"300 K": [0.075, 0.74, 7.0, 56], "600 K": [0.071, 0.71, 6.7, 53], "900 K": [0.065, 0.65, 6.2, 51]}, "c": {"300 K": [0.063, 0.62, 5.6, 35], "600 K": [0.058, 0.57, 5.1, 32], "900 K": [0.049, 0.49, 4.4, 29]}}, "fermi_level_above_the_conduction_band_bottom_eV": {"300 K": [-0.05, 0.03, 0.18, 0.42], "600 K": [-0.15, -0.03, 0.15, 0.4], "900 K": [-0.3, -0.11, 0.1, 0.38]}, "conductivity_mass_in_electron_masses": {"300 K": [0.41, 0.41, 0.45, 0.59], "600 K": [0.43, 0.44, 0.47, 0.62], "900 K": [0.48, 0.48, 0.52, 0.65]}, "seebeck_mass_in_electron_masses": {"300 K": [0.4, 0.4, 0.48, 1.6], "600 K": [0.47, 0.48, 0.67, 1.6], "900 K": [0.69, 0.71, 0.89, 1.6]}, "highest_power_factor_over_relaxation_time_1e10_W_per_m_K2_s": {"300 K": 11, "600 K": 38, "900 K": 67}, "doping_at_that_power_factor_per_cm3": {"300 K": 1e+21, "600 K": 1e+21, "900 K": 1e+21}, "seebeck_coefficient_at_that_power_factor_microvolt_per_K": {"300 K": -48, "600 K": -91, "900 K": -125}, "with_a_coefficient_of_at_least_100_microvolt_per_K": {"highest_power_factor_over_relaxation_time_1e10_W_per_m_K2_s": {"300 K": 2.6, "600 K": 37}, "doping_at_that_power_factor_per_cm3": {"300 K": 2e+19, "600 K": 8e+20}, "seebeck_coefficient_at_that_power_factor_microvolt_per_K": {"300 K": -129, "600 K": -100}}, "gap_of_these_bands_eV": 5.07}, "structure": {"cell": {"a": 9.724, "b": 5.653, "c": 4.707}, "sites": [["Mg", "8b", 0.1633, 0.1662, 0], ["P", "4a", 0, 0.338, 0.4778], ["N", "4a", 0, 0.3901, 0.1233], ["N", "8b", 0.1405, 0.1969, 0.5496]], "relaxed_in": "r²SCAN", "starting_structure": "a calculated one from the Materials Project"}, "ground_state": {"method": "r²SCAN", "program": "dft", "energy_above_hull_meV_per_atom": 0, "magnetic_order": "none"}, "notes_on_the_results": {"notes": ["The bands are r²SCAN's, corrected by a fit to HSE06's own levels at 55 k-points. Near the edges the fit misses a point that is left out of it by about 1 meV, on average.", "The bands have a gap of 5.07 eV, against a gap of 4.30 eV in r²SCAN with spin–orbit coupling.", "Within 0.3 eV of their bottom, the conduction bands have minima at Γ (one valley) and at a point near k = (1, 0.31, 0.33) (4 valleys, 0.25 eV higher). Here k is in the reciprocal axes of the conventional cell. Valleys with a barrier of under 15 meV between them count as one.", "The highest power factor is sought among the dopings of 10¹⁷ to 10²¹ per cm³ that give the coefficient the carriers' own sign, and leave the Fermi level within 0.5 eV of the gap. At 300, 600 and 900 K it is still rising at one of those limits. At 300 and 600 K its coefficient is under 100 μV/K in size, so the carriers' own conduction of heat would leave a poor thermoelectric."]}, "run_times": {"this_property": ["r²SCAN+SOC single point with band energies, 7 runs (12 atoms, 72 k-points): from 9 s (bands at 10 k-points) to 56 s (bands at 58 k-points) on 16 vCPUs, summing to 3.5 min.", "Gaussian-process model of a hybrid's correction to the bands, 3 runs: 2 to 3 s each on 4 vCPUs (AMD EPYC), summing to 7 s.", "HSE06+SOC single point with band energies, 2 runs (12 atoms, 36 k-points, light settings): 5.8 min (bands at 19 k-points) and 12 min (bands at 24 k-points) on 16 vCPUs (AMD EPYC).", "BoltzTraP2, band interpolation and Boltzmann transport (12 atoms, 12 bands, 296 irreducible k-points): 8 s on 4 vCPUs (AMD EPYC).", "BoltzTraP2, band interpolation and search for valleys (12 atoms, 12 bands, 296 irreducible k-points): 4 s on 4 vCPUs (AMD EPYC).", "Together these used 5.6 vCPU-hours."]}}